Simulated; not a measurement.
{"formula": "CrPt3Cu2", "space_group": "Cmmm", "property": "Bader charges", "method": {"name": "r²SCAN, with Bader's analysis of the density", "program": "our DFT code", "known_error": "In our tests on over 100 crystals, our DFT code's and VASP's mean charges of an element differed by 0.01 e in the median, and by about 0.3 e at most, in perchlorates, where our DFT code's match a calculation with all the electrons."}, "notes": ["Sites are numbered by element in the order of the structure's list, and are given only where an element's atoms differ by 0.05 e or more.", "A Bader charge is not an oxidation state: in a salt it's usually smaller, and in an alloy it also counts how the atoms share the space.", "Our own script averages the atoms' charges, and gives any maximum of the density on a bond between two like atoms of a non-metal or metalloid to those atoms.", "Electrons between the atoms, as in an electride, count as an atom's unless the density has a maximum there.", "The values leave out spin–orbit coupling.", "The remaining notes are on the crystal's structure and ground state.", "r²SCAN puts the magnetic metals Cr, Fe and Co too low in energy beside many of their compounds, so one that has been made can seem unstable, most of all where that element is among its competing phases.", "r²SCAN can give a metal moments that are too large, or that the real one lacks, and can choose the wrong order."], "values": {"mean_charges_e": {"Cr": 1.11, "Pt": -0.6, "Cu": 0.35}, "charges_of_unlike_sites_e": {"Pt1": -0.56, "Pt2": -0.63, "Cu1": 0.31, "Cu2": 0.37, "Cu3": 0.36}, "mean_basin_volumes_Å3": {"Cr": 9.5, "Pt": 17.4, "Cu": 10.3}}, "structure": {"cell": {"a": 3.906, "b": 11.708, "c": 7.21}, "sites": [["Cr", "4i", 0, 0.165, 0], ["Pt", "4k", 0, 0, 0.2528], ["Pt", "8n", 0, 0.334, 0.2494], ["Cu", "2b", 0.5, 0, 0], ["Cu", "2c", 0.5, 0, 0.5], ["Cu", "4j", 0, 0.1692, 0.5]], "relaxed_in": "r²SCAN", "starting_structure": "a calculated one from the Alexandria database"}, "ground_state": {"method": "r²SCAN", "program": "our DFT code", "energy_above_hull_meV_per_atom": 2, "magnetic_order": "antiferromagnetic"}, "run_times": {"this_property": ["Our DFT code, r²SCAN single point with Bader charges (24 atoms, 324 k-points, spin-polarised): 2.0 min on 16 vCPUs (Intel Xeon)."]}}